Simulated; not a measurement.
{"formula": "Rb8Ru3O8", "space_group": "C2/m", "property": "Bader charges", "method": {"name": "r²SCAN+rVV10, with Bader's analysis of the density", "program": "our DFT code", "known_error": "In our tests on over 100 crystals, our DFT code's and VASP's mean charges of an element differed by 0.01 e in the median, and by about 0.3 e at most, in perchlorates, where our DFT code's match a calculation with all the electrons."}, "notes": ["Sites are numbered by element in the order of the structure's list, and are given only where an element's atoms differ by 0.05 e or more.", "A Bader charge is not an oxidation state: in a salt it's usually smaller, and in an alloy it also counts how the atoms share the space.", "Our own script averages the atoms' charges, and gives any maximum of the density on a bond between two like atoms of a non-metal or metalloid to those atoms.", "Electrons between the atoms, as in an electride, count as an atom's unless the density has a maximum there.", "The remaining notes are on the crystal's structure and ground state.", "Without a U, r²SCAN+rVV10 can turn an insulating oxide or halide with moments into a metal.", "r²SCAN+rVV10 can give a metal moments that are too large, or that the real one lacks, and can choose the wrong order."], "caution": "The crystal's structure or ground state is in some doubt; see the notes after the results.", "values": {"mean_charges_e": {"Rb": 0.81, "Ru": 0.8, "O": -1.11}, "charges_of_unlike_sites_e": {"Ru1": 0.37, "Ru2": 1.02, "O1": -1.09, "O2": -1.1, "O3": -1.11, "O4": -1.16}, "mean_basin_volumes_Å3": {"Rb": 27.3, "Ru": 28.4, "O": 17.8}}, "structure": {"cell": {"a": 20.256, "b": 5.697, "c": 8.126, "beta": 107.73}, "sites": [["Rb", "4i", 0.1094, 0, 0.4554], ["Rb", "4i", 0.1674, 0, 0.9504], ["Rb", "4i", 0.3086, 0, 0.7255], ["Rb", "4i", 0.4784, 0, 0.2548], ["Ru", "2a", 0, 0, 0], ["Ru", "4i", 0.3111, 0, 0.2981], ["O", "4i", 0.0208, 0, 0.8041], ["O", "4i", 0.2284, 0, 0.3353], ["O", "4i", 0.3271, 0, 0.091], ["O", "4i", 0.3913, 0, 0.4845]], "relaxed_in": "r²SCAN+rVV10", "starting_structure": "a calculated one from the Alexandria database"}, "ground_state": {"method": "r²SCAN+rVV10", "program": "our DFT code", "energy_above_hull_meV_per_atom": 78, "magnetic_order": "ferromagnetic", "kind_of_order_is_decided_in_this_method": false}, "notes_on_the_results": {"notes": ["The remaining notes are on the crystal's structure and ground state.", "The magnetic order is undecided, since the lowest states are too close to rank with confidence.", "The ground state leaves out spin–orbit coupling, which is strong on Ru, and can change or remove the moments, and with them the order and any gap."]}, "run_times": {"this_property": ["Our DFT code, r²SCAN+rVV10 single point with Bader charges (19 atoms, 200 k-points, spin-polarised): 1.8 min on 16 vCPUs (Intel Xeon)."]}}